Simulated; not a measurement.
{"formula": "Y3Ag3SnSe8", "space_group": "R-3m", "property": "orbital make-up of the electronic states", "method": {"name": "r²SCAN+rVV10, with Löwdin's projections of the states", "program": "our DFT code", "known_error": "In our tests on 61 crystals, our DFT code and VASP agreed within 0.05 eV on a centre and 1 point on a share nine times in ten, but another choice of orbitals often changes a share by 10 to 60% of itself, and typically moves a centre by 0.1 eV, or by 0.3 for an early metal's d and 0.7 for a metal's p."}, "notes": ["Our DFT code projects the states on free atoms' orbitals, made orthogonal by Löwdin's method, and our own script averages over energy, so counts and shares are approximate.", "A shell's centre is the mean energy of the middle 80% of its filled states, over all its element's atoms, and its marks are the means around their 10% and 90% points. Its count includes its share of the bonds, so a formally empty shell has one too.", "Energies are from the Fermi level, and states are counted down to −12 eV, or −17 for Y 4d, Sn 5s, Sn 5p and Se 4p. A shell may have gaps between its marks, so its centre is a mean and needn't be a level. Weight in a distant band can pull a mark far out, and the centre too.", "Densities of states are of both spins, and are converged to about 5%, except beside narrow peaks and in dips. Those at the Fermi level are averaged over about 0.1 eV, so beside a steep edge they take in its tail.", "The rest of the states lies in shells that aren't named, such as most elements' outer s, or in no orbital, as between the atoms. Most metals' empty p shells aren't projected on, so their neighbours' counts and shares take in part of that weight.", "The d shell of Y is wide enough to take in part of the neighbours' states, so its weight in the filled states and at the Fermi level can be too high.", "These states are calculated without spin–orbit coupling, which would split Se 4p and Sn 5p.", "The remaining notes are on the crystal's structure and ground state.", "r²SCAN+rVV10 puts Cu's and Ag's filled d levels too high, so such a compound's gap is typically 0.6 to 1.1 eV too narrow, and can close."], "values": {"filled_shells": {"Ag 4d": {"electrons_per_atom": 9.9, "centre_eV": -3.11, "lower_mark_eV": -4.1, "upper_mark_eV": -1.4}, "Y 4d": {"electrons_per_atom": 1.7, "centre_eV": null, "lower_mark_eV": null, "upper_mark_eV": -0.9}, "Sn 5s": {"electrons_per_atom": 1.3, "centre_eV": -7.76, "lower_mark_eV": -13.4, "upper_mark_eV": -6.1}, "Sn 5p": {"electrons_per_atom": 2.0, "centre_eV": null, "lower_mark_eV": null, "upper_mark_eV": -2.2}, "Se 4p": {"electrons_per_atom": 4.7, "centre_eV": -2.51, "lower_mark_eV": -4.4, "upper_mark_eV": -0.7}}, "states_at_the_fermi_level_per_eV_per_atom": 0.048, "mean_states_per_eV_per_atom_in_ranges_from_the_fermi_level": {"−1.5 to 0 eV": 0.71, "−0.3 to 0 eV": 0.22, "0 to 0.3 eV": 0.03, "0 to 1.5 eV": 0.089}, "shares_at_the_fermi_level_percent": {"Se 4p": 71, "Ag 4d": 19, "Y 4d": 5, "Sn 5s": 2, "the rest": 3}, "states_at_the_fermi_level_per_eV_per_atom_of_its_element": {"Ag 4d": 0.045, "Y 4d": 0.012, "Sn 5s": 0.018, "Sn 5p": 0.001, "Se 4p": 0.064}}, "structure": {"cell": {"a": 8.157, "c": 19.502}, "sites": [["Ag", "9d", 0.5, 0, 0.5], ["Y", "9e", 0.5, 0, 0], ["Sn", "3a", 0, 0, 0], ["Se", "6c", 0, 0, 0.2526], ["Se", "18h", 0.1586, 0.8414, 0.0807]], "relaxed_in": "r²SCAN+rVV10", "starting_structure": "a calculated one from the Alexandria database"}, "ground_state": {"method": "r²SCAN+rVV10", "program": "our DFT code", "energy_above_hull_meV_per_atom": 52, "magnetic_order": "none"}, "notes_on_the_results": {"notes": ["Part of Y 4d lies far down, among the s bands, which pull its lower mark down to −11.7 eV, and can pull its centre too, which comes out at −3.51 eV, so neither is given as a value.", "Part of Sn 5p lies far down, among the s bands, which pull its lower mark down to −12.8 eV, and can pull its centre too, which comes out at −5.51 eV, so neither is given as a value.", "Within 1.5 eV of the Fermi level the density of states, per eV and atom and averaged over about 0.1 eV, is highest (1.11) at −0.70 eV. Within 1.5 eV of the Fermi level it is lowest (0.001) at the upper end of that range."]}, "run_times": {"this_property": ["Our DFT code, r²SCAN+rVV10 single point with density of states (15 atoms, 6×6×6 k-mesh, 10×10×10 k-mesh for the density of states): 46 s on 16 vCPUs (AMD EPYC)."]}}